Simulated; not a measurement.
{"formula": "Sr3FeNb2O9", "space_group": "P-1", "property": "relaxed structure and formation energy", "method": {"name": "r²SCAN+U (U = 2.5 eV on Fe)", "program": "dft", "known_error": "On oxides and halides with a U in our tests, it missed measured formation enthalpies by 0.03 eV per atom and volumes by 1% on average. Its competing phases and elements may have used any of our builds. Put on one zero, their energies agreed within 0.13 meV per atom in nine of ten, but about one magnetic run in fifty ended in another state."}, "notes": ["A learned potential took the relaxation's first steps, and DFT finished it. No distortion of lower symmetry was looked for, except any that an order of spins or orbitals brings, so the crystal may be unstable against one.", "The hull is built from a list of measured and predicted phases of these elements, in the same method. Most of those were relaxed by a learned potential and then loosely by DFT, which in a few left the potential's cell as it was.", "The energies of the metals with a U, and of O₂, F₂ and Cl₂, each have a shift that is fitted to measured formation enthalpies.", "A label such as Sr1 counts that element's sites, in the structure's order.", "The formation energy is relative to fcc Sr (ferromagnetic in r²SCAN, unlike the real metal; the moments lower that metal by about 8 meV per Sr atom), Fe's fitted energy, bcc Nb and O₂'s fitted energy.", "Our list of phases has no other structure of this formula, so none was compared.", "Its gap is called direct or indirect in the zone of the magnetic cell, which is twice as large as the crystal's primitive cell and folds its bands.", "In our tests on oxides, the gap in r²SCAN with a U missed measured ones by 0.5 eV on average, and was about as often too wide as too narrow.", "r²SCAN+U can choose the wrong magnetic order, or give one to a crystal that really has none.", "With a U, an order of the d orbitals can distort a crystal far more than it really does."], "caution": "Some of these results are doubtful; see the notes after them.", "values": {"formation_energy_eV_per_atom": -3.068, "energy_above_hull_meV_per_atom": 6, "band_gap_eV": 1.25, "gap_is_direct": false, "least_direct_gap_eV": 1.36, "density_g_per_cm3": 5.5, "volume_Å3_per_atom": 13.05, "magnetic_order": "antiferromagnetic", "kind_of_order_is_decided_in_this_method": true, "net_moment_μB_per_formula_unit": 0.0, "dimensions_of_bonding": 3, "is_polar": false, "nearest_neighbours_Å": {"Nb–O": 1.91, "Fe–O": 2.01, "Sr–O": 2.66}, "neighbours": {"Sr1 and Sr2": "12 O at 2.66 to 3.08 Å [SrO₁₂ cuboctahedron]", "Fe": "6 O (2 at 2.01, 2 at 2.11 and 2 at 2.13 Å) [FeO₆ octahedron]", "Nb": "6 O (2 at 1.91, 1 at 1.92 and 3 at 2.06 Å) [NbO₆ octahedron, angles 85 to 94°]", "O1, O2 and O3": "2 Nb at 2.06 Å (180° apart) and 4 Sr at 2.83 to 2.87 Å", "O4, O5 and O6": "1 Nb at 1.91 to 1.92 Å, 1 Fe at 2.01 to 2.13 Å (Nb–O–Fe 166 to 178°) and 4 Sr at 2.66 to 3.08 Å"}, "shortest_distances_of_other_pairs_Å": {"Sr–Nb": 3.43, "Sr–Fe": 3.46, "Fe–Nb": 3.9, "Sr–Sr": 3.95}, "lowest_mixture_of_other_formulas": [{"formula": "Sr5Nb4O15", "space_group": "P-3c1", "share_of_atoms": 0.533, "formation_energy_eV_per_atom": -3.308, "structure_is_from": "the Materials Project"}, {"formula": "Sr2FeNbO6", "space_group": "I4/m", "share_of_atoms": 0.444, "formation_energy_eV_per_atom": -2.947, "structure_is_from": "OQMD"}, {"formula": "Fe", "share_of_atoms": 0.022}], "energy_above_that_mixture_meV_per_atom": 6}, "structure": {"cell": {"a": 5.655, "b": 5.675, "c": 7.008, "alpha": 89.04, "beta": 88.92, "gamma": 60.55}, "sites": [["Sr", "1a", 0, 0, 0], ["Sr", "2i", 0.3359, 0.3336, 0.6669], ["Fe", "1b", 0, 0, 0.5], ["Nb", "2i", 0.3285, 0.3305, 0.1782], ["O", "1c", 0, 0.5, 0], ["O", "1d", 0.5, 0, 0], ["O", "1e", 0.5, 0.5, 0], ["O", "2i", 0.1341, 0.1788, 0.3111], ["O", "2i", 0.1776, 0.6488, 0.3297], ["O", "2i", 0.3586, 0.8542, 0.6651]], "relaxed_in": "r²SCAN+U (U = 2.5 eV on Fe)", "before_relaxation": {"source": "a calculated one from the Alexandria database", "space_group": "P-3m1", "cell": {"a": 5.781, "c": 7.036}, "sites": [["Sr", "1a", 0, 0, 0], ["Sr", "2d", "1/3", "2/3", 0.333], ["Fe", "1b", 0, 0, 0.5], ["Nb", "2d", "1/3", "2/3", 0.8209], ["O", "3e", 0.5, 0, 0], ["O", "6i", 0.1705, 0.8295, 0.6719]]}}, "notes_on_the_results": {"notes": ["The crystal's relaxation began in space group P-3m1 with 15 atoms in the primitive cell, and didn't keep that symmetry.", "Through its 12 O, Sr1 shares faces with 6 Sr, 2 Fe and 6 Nb, and corners with 12 Sr. Through its 12 O, Sr2 shares faces with 6 Sr, 3 Fe and 5 Nb, and corners with 12 Sr. Through its 6 O, Fe shares faces with 8 Sr, and corners with 6 Nb. Through its 6 O, Nb shares faces with 8 Sr, and corners with 3 Fe and 3 Nb (Nb–O–Nb 180°).", "The lowest calculated mixture of competing phases rests on the fitted energy of Fe, with which that metal's compounds are usually off by 0.1 eV for each of its atoms, and seldom by over 0.3. Alloys and other metal-rich compounds of Fe are left out in r²SCAN+U, and one of them might lower the mixture.", "Occupations of the d shells' natural orbitals, out of 1 for each spin, with U = 2.5 eV on Fe: Fe, majority 1.00, 0.99 × 3, 0.98 and minority 0.94, 0.14, 0.09, 0.04 × 2.", "The electrons with a U may settle in several states, and this is the lowest that a search found in this cell. The orbitals with a U have less symmetry than the starting structure, and the atoms were free to follow."]}, "run_times": {"relaxation_and_ground_state": ["The learned potential PET-OMat, first guess at the structure, which DFT may not use (15 atoms): 12 s on 4 vCPUs (AMD EPYC).", "r²SCAN+U single point (15 atoms, 4×4×4 k-mesh, spin-polarised): 27 s on 4 vCPUs (AMD EPYC).", "r²SCAN+U search for the lowest filling of the orbitals, 4 runs (spin-polarised, light settings): from 74 s (15 atoms, 18 k-points) to 4.5 min (30 atoms, 8 k-points) on 4 vCPUs (AMD EPYC), summing to 11 min.", "r²SCAN+U single point, 16 runs (15 atoms): from 9 s (60 k-points, light settings) to 35 s (4×4×4 k-mesh, spin-polarised) on 4 vCPUs (AMD EPYC), summing to 6.0 min.", "r²SCAN+U single point, 10 runs (spin-polarised): from 12 s (30 atoms, 36 k-points, light settings) to 71 s (30 atoms, 96 k-points) on 16 vCPUs (AMD EPYC), summing to 3.8 min.", "r²SCAN+U relaxation, 6 runs (spin-polarised): from 20 s (15 atoms, 90 k-points, 4 steps) to 8.8 min (30 atoms, 120 k-points, 17 steps) on 16 vCPUs (AMD EPYC), summing to 12 min.", "r²SCAN+U single point with band energies, 3 runs (30 atoms, 120 k-points, spin-polarised): from 64 s (bands at 15 k-points) to 1.8 min (bands at 106 k-points) on 16 vCPUs (AMD EPYC), summing to 4.0 min.", "Together these used 6.4 vCPU-hours."]}}